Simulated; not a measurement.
{"formula": "LiZrPdAl", "space_group": "F-43m", "property": "relaxed structure and formation energy", "method": {"name": "r²SCAN", "program": "dft", "known_error": "On alloys and other crystals with few anions or none in our tests, it missed measured formation enthalpies by 0.05 eV per atom and volumes by 1.5% on average. Its competing phases and elements may have used any of our builds. Put on one zero, their energies agreed within 0.13 meV per atom in nine of ten, but about one magnetic run in fifty ended in another state."}, "notes": ["A learned potential took the relaxation's first steps, and DFT finished it. No distortion of lower symmetry was looked for, except any that an order of spins or orbitals brings, so the crystal may be unstable against one.", "The hull is built from a list of measured and predicted phases of these elements, in the same method. Most of those were relaxed by a learned potential and then loosely by DFT, which in a few left the potential's cell as it was.", "In our tests the cohesive energies of 22 transition metals missed by 0.4 eV per atom on average, and a compound carries its elements' errors in proportion.", "Our list of phases has no other structure of this formula, so none was compared.", "In an intermetallic compound, boride, carbide or silicide of a transition metal, the gap in r²SCAN can be too wide as well as too narrow."], "values": {"formation_energy_eV_per_atom": -0.669, "energy_above_hull_meV_per_atom": 0, "cohesive_energy_eV_per_atom": 4.41, "band_gap_eV": 0.9, "gap_is_direct": false, "least_direct_gap_eV": 1.21, "density_g_per_cm3": 6.04, "volume_Å3_per_atom": 15.92, "magnetic_order": "none", "dimensions_of_bonding": 3, "is_polar": false, "nearest_neighbours_Å": {"Li–Al": 2.74, "Li–Zr": 2.74, "Zr–Pd": 2.74}, "neighbours": {"Li": "4 Zr at 2.74 Å, 4 Al at 2.74 Å and 6 Pd at 3.17 Å", "Zr": "4 Pd at 2.74 Å, 4 Li at 2.74 Å and 6 Al at 3.17 Å", "Pd": "4 Zr at 2.74 Å, 4 Al at 2.74 Å and 6 Li at 3.17 Å", "Al": "4 Li at 2.74 Å, 4 Pd at 2.74 Å and 6 Zr at 3.17 Å"}, "lowest_mixture_of_other_formulas": [{"formula": "ZrPdAl", "space_group": "P-62c", "share_of_atoms": 0.75, "formation_energy_eV_per_atom": -0.801, "structure_is_by_analogy": true}, {"formula": "Li", "share_of_atoms": 0.25}], "energy_above_that_mixture_meV_per_atom": -69}, "structure": {"cell": {"a": 6.339}, "sites": [["Li", "4a", 0, 0, 0], ["Zr", "4c", 0.25, 0.25, 0.25], ["Pd", "4b", 0.5, 0.5, 0.5], ["Al", "4d", 0.75, 0.75, 0.75]], "relaxed_in": "r²SCAN", "before_relaxation": {"source": "a calculated one from the Open Quantum Materials Database", "space_group": "F-43m", "cell": {"a": 6.363}, "sites": [["Li", "4a", 0, 0, 0], ["Zr", "4c", 0.25, 0.25, 0.25], ["Pd", "4b", 0.5, 0.5, 0.5], ["Al", "4d", 0.75, 0.75, 0.75]]}}, "notes_on_the_results": {"notes": ["The formation energy is relative to bcc Li, ω-Zr (lower in r²SCAN than its usual form), fcc Pd (ferromagnetic in r²SCAN, unlike the real metal; the moments lower that metal by about 10 meV per Pd atom) and fcc Al.", "The relaxed crystal is itself among the listed phases, one from Alexandria.", "No moments survive from a start with parallel spins.", "The band gap is indirect, from a point near k = (0.37, 0.37, 0) to X. The least direct gap lies at X. Here k is in the reciprocal axes of the conventional cell."]}, "run_times": {"relaxation_and_ground_state": ["The learned potential PET-MAD, first guess at the structure, which DFT may not use (4 atoms): 10 s on 4 vCPUs (Intel Xeon).", "r²SCAN single point, 3 runs (4 atoms): from 4 s (9×9×9 k-mesh) to 5 s (864 k-points) on 4 vCPUs (AMD EPYC), summing to 14 s.", "r²SCAN relaxation (4 atoms, 7×7×7 k-mesh, 4 steps): 5 s on 4 vCPUs (AMD EPYC).", "r²SCAN single point with band energies, 2 runs (4 atoms, 7×7×7 k-mesh): 3 s (bands at 10 k-points) and 4 s (bands at 74 k-points) on 4 vCPUs (AMD EPYC).", "Together these used 2.4 vCPU-minutes."]}}